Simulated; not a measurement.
{"reaction": "PMe3 + H2O → PMe2(OH) + CH4", "what": "Exchange of Me in trimethylphosphine with H2O, in the gas", "ligands": {"Me": "methyl", "OH": "hydroxo"}, "about": "Each species is calculated as one uncharged molecule in vacuum, in its lowest form found, whatever its form in a real solid, liquid or vapour. Molecules are chosen to fill series, and some have never been made.", "series": ["Exchange of Me in MMe3 with H2O, in the gas", "Exchange of X in PX3 with H2O, in the gas", "Exchange of Me in PMe3 with a co-reactant, in the gas"], "method": {"program": "The DFT code, in Gaussian basis sets, with all electrons and scalar relativity (X2C).", "structures": "Shapes, conformers and spins were searched with the learned potential OrbMol-v2. The lowest few of each spin were then relaxed in PBE0-D3(BJ), which also gave the harmonic vibrations. That used x2c-TZVPPall on C and H, and the energies' basis on other atoms.", "energies": "Single points on those structures, each with a search for lower electronic states, in x2c-TZVPPall (quadruple zeta from K on) with added diffuse functions, and with no counterpoise correction. Open shells are unrestricted, and so is a singlet where that lowers it. Each species has the spin that is lowest in ωB97M-V, which is the main method. ωB97M(2) is a double hybrid.", "CCSD(T)": "On restricted Hartree–Fock orbitals, in x2c-TZVPPall, plus MP2's change on going to x2c-QZVPPall with added diffuse functions. Hf to Hg instead have cc-pwCVTZ-PP and cc-pwCVQZ-PP, with core potentials. The valence is correlated, with any shells just under it, and the rest is frozen. It isn't extrapolated to a complete basis.", "thermal_terms": "An ideal gas at 1 bar, of rigid rotors with PBE0-D3(BJ)'s unscaled harmonic vibrations. The entropy of modes under about 100 cm⁻¹ is damped by Grimme's formula. Only one conformer counts, so entropies and free energies of floppy molecules are rough. All the methods share these terms, and the spin–orbit shift.", "charges_and_bond_orders": "Intrinsic charges and spin populations come from the DFT code's own form of intrinsic atomic orbitals, and bond orders are Wiberg–Mayer indices in similar orbitals.", "spin_orbit_coupling": "Only degenerate radicals' first-order lowering is counted, from their PBE0 orbitals, or for a free atom from the DFT code's built-in PBE atom."}, "check_against_measurements": "This reaction counts as unchecked, as the check had too few cases like it. On 30 measured exchange enthalpies (nearly all the mean, per ligand, of replacing all of a centre's halides, methyls or hydrides with HF or water), ωB97M-V is off by a mean of 5 kJ/mol (11%), and passes the marks that were set beforehand.", "check_of_the_search": "Of 139 random reactions that were searched again, with 2.5 times the effort and other random starts, 0 of 263 species and 2 of 32 saddles came out over 4 kJ/mol lower. The largest fall in a barrier was 41 kJ/mol (13%). The reaction enthalpies moved by a mean of 0.1 kJ/mol (0.04%). That leaves out 1 whose repeat hadn't ended.", "products_less_reactants": {"enthalpy_at_298_K_kJ_per_mol": {"ωB97M-V": -42.4, "PBE0-D3(BJ)": -34.9, "r²SCAN-D4": -43.5, "ωB97M(2)": -41.1, "CCSD(T)": -38.3}, "agreement": "The 5 values agree on its sign. They span 9 kJ/mol, or 20% of ωB97M-V's.", "its_parts_kJ_per_mol": {"ωB97M-V electronic energy": -41.9, "spin–orbit shift": 0.0, "PBE0-D3(BJ) zero-point energy": 0.2, "heating to 298 K": -0.6}, "PBE0-D3(BJ)_entropy_at_298_K_J_per_mol_K": 2, "ωB97M-V_Gibbs_energy_at_1_bar_kJ_per_mol": {"298 K": -43, "500 K": -43, "700 K": -43}, "D3(BJ)_dispersion's_part_of_PBE0's_value_kJ_per_mol": 3.5}, "barrier": {"path": "One step, in the reactant's spin, in which one molecule of the co-reactant binds to the centre, and passes a hydrogen to the leaving ligand's donor atom. No other mechanism was searched, and one may be faster. Any complex of the two reactants isn't calculated here. Where a Lewis acid meets a base such as NH3 or H2O, the barrier from their complex can be higher by 100 kJ/mol or more.", "search": "It's the lowest found in 16 tries with the learned potential OrbMol-v2, refined in PBE0-D3(BJ). Only the potential's own saddle, which lies close by, was followed downhill to both sides.", "check_against_measurements": "This kind of step is unchecked, as the check had no such case. A check on 9 measured activation energies (of β-hydride elimination from alkyls of B, Al and Ga, and of the decay of SiH4, Si2H6 and GeH4) missed its marks, as only 5 gave a saddle in PBE0. With ωB97M-V added for such saddles, 9 of the same cases give one, and ωB97M-V is off by a mean of 10 kJ/mol (6.3%), and most on Si2H6, whose saddle lies under its products. Its changes between like molecules are 83% off, and too few are clear for a verdict.", "from_the_separate_reactants_to_the_saddle_without_tunnelling": {"enthalpy_at_298_K_kJ_per_mol": {"ωB97M-V": 293.3, "PBE0-D3(BJ)": 286.2, "r²SCAN-D4": 275.1, "ωB97M(2)": 301.5, "CCSD(T)": 303.0}, "agreement": "The 5 values agree on its sign. They span 28 kJ/mol, or 10% of ωB97M-V's.", "its_parts_kJ_per_mol": {"ωB97M-V electronic energy": 302.5, "spin–orbit shift": 0.0, "PBE0-D3(BJ) zero-point energy": -4.5, "heating to 298 K": -4.6}, "PBE0-D3(BJ)_entropy_at_298_K_J_per_mol_K": -135, "ωB97M-V_Gibbs_energy_at_1_bar_kJ_per_mol": {"298 K": 334, "500 K": 362, "700 K": 389}, "D3(BJ)_dispersion's_part_of_PBE0's_value_kJ_per_mol": -6.9}, "saddle_in_PBE0-D3(BJ)": {"imaginary_wavenumber_cm⁻¹": 704, "breaking": [{"bond": "O–H", "length_Å": 1.055, "order": 0.57}, {"bond": "P–C", "length_Å": 2.346, "order": 0.48}], "forming": [{"bond": "C–H", "length_Å": 1.585, "order": 0.22}, {"bond": "P–O", "length_Å": 2.041, "order": 0.38}], "moving_hydrogen's_intrinsic_charge_e": 0.37, "centre's_intrinsic_charge_e": 0.72, "atoms_Å": "P 0.000 0.000 0.000; C 1.211 0.738 1.231; H 1.191 0.310 2.238; H 2.226 0.683 0.837; H 0.935 1.794 1.312; C -1.121 -1.812 -0.982; H -1.680 -2.584 -0.436; H -0.651 -2.262 -1.863; H -1.837 -1.075 -1.342; C -1.409 0.044 1.177; H -1.295 -0.701 1.969; H -2.351 -0.140 0.664; H -1.428 1.028 1.652; O 1.087 -1.695 0.333; H 0.204 -2.028 -0.140; H 1.092 -1.946 1.263"}}, "rates": {"method": "Transition-state theory for this one path, with no tunnelling or recrossing, for a free precursor molecule in 100 Pa of the co-reactant. It's capped where the step or its reverse would outrun the collisions of hard spheres 5 Å across. Where the two bind by over about 90 kJ/mol, most of the precursor can be held as their complex, and reacts more slowly than this. It's the forward rate alone, in the high-pressure limit, so a small molecule at a reactor's pressure can be far slower, and a surface far faster. The rates aren't checked against measurements, and an error of 10 kJ/mol changes one 8-fold at 300 °C. The methods share their entropies, whose error can be tenfold too, and isn't in the spread.", "200 °C": {"log10_of_the_rate_per_s": {"ωB97M-V": -29.5, "PBE0-D3(BJ)": -28.8, "r²SCAN-D4": -27.5, "ωB97M(2)": -30.4, "CCSD(T)": -30.6}, "spread_across_methods_in_powers_of_ten": 3.1, "in_ωB97M-V": {"set_by": "the saddle", "ΔH_kJ_per_mol": 294, "log10_of_the_prefactor_of_exp(−ΔH/RT)_per_s": 2.9}}, "300 °C": {"log10_of_the_rate_per_s": {"ωB97M-V": -23.8, "PBE0-D3(BJ)": -23.2, "r²SCAN-D4": -22.2, "ωB97M(2)": -24.6, "CCSD(T)": -24.7}, "spread_across_methods_in_powers_of_ten": 2.5, "in_ωB97M-V": {"set_by": "the saddle", "ΔH_kJ_per_mol": 295, "log10_of_the_prefactor_of_exp(−ΔH/RT)_per_s": 3.1}}, "400 °C": {"log10_of_the_rate_per_s": {"ωB97M-V": -19.8, "PBE0-D3(BJ)": -19.2, "r²SCAN-D4": -18.4, "ωB97M(2)": -20.4, "CCSD(T)": -20.5}, "spread_across_methods_in_powers_of_ten": 2.2, "in_ωB97M-V": {"set_by": "the saddle", "ΔH_kJ_per_mol": 296, "log10_of_the_prefactor_of_exp(−ΔH/RT)_per_s": 3.2}}}, "species": [{"species": "PMe3", "name": "trimethylphosphine", "formula": "C3H9P", "spin": "singlet", "starts_relaxed": {"by the learned potential": 16, "by DFT, until clearly higher": 1}, "in_PBE0-D3(BJ)": {"bonds_to_the_centre": [{"ligand": "Me", "count": 3, "distances_Å": {"P–C": 1.839}, "bond_order": 0.98, "relaxed_force_constant_N_per_m": 291, "ligand's_intrinsic_charge_e": -0.19}], "angles_degrees": {"C–P–C": [99]}, "centre's_charge_e": {"intrinsic": 0.57, "Bader": 1.55}, "dipole_moment_D": 1.29, "highest_filled_level_eV": -6.33, "orbital_gap_eV": 6.17, "zero_point_energy_kJ_per_mol": 295.4, "entropy_at_298_K_J_per_mol_K": 315, "strongest_harmonic_infrared_bands_[cm⁻¹,km/mol]": [[723, 26], [954, 42], [967, 25], [3033, 59], [3121, 37]], "atoms_Å": "P 0.000 0.000 0.000; C 0.616 0.186 1.723; H -0.046 -0.291 2.451; H 1.610 -0.257 1.805; H 0.703 1.247 1.966; C -0.290 -1.816 -0.016; H -0.885 -2.146 0.840; H 0.669 -2.338 -0.003; H -0.807 -2.094 -0.936; C -1.731 0.574 0.240; H -2.220 0.068 1.077; H -2.305 0.390 -0.669; H -1.736 1.649 0.425"}}, {"species": "H2O", "name": "water", "formula": "H2O", "smiles": "O", "spin": "singlet"}, {"species": "PMe2(OH)", "name": "hydroxydimethylphosphine", "formula": "C2H7OP", "spin": "singlet", "starts_relaxed": {"by the learned potential": 24, "by DFT, until clearly higher": 2}, "in_PBE0-D3(BJ)": {"bonds_to_the_centre": [{"ligand": "Me", "count": 2, "distances_Å": {"P–C": 1.829}, "bond_order": 0.96, "relaxed_force_constant_N_per_m": 292, "ligand's_intrinsic_charge_e": -0.2}, {"ligand": "OH", "count": 1, "distances_Å": {"P–O": 1.664}, "bond_order": 0.83, "relaxed_force_constant_N_per_m": 399, "ligand's_intrinsic_charge_e": -0.41}], "angles_degrees": {"C–P–C": [98], "C–P–O": [99]}, "centre's_charge_e": {"intrinsic": 0.81, "Bader": 1.81}, "dipole_moment_D": 0.24, "highest_filled_level_eV": -6.5, "orbital_gap_eV": 6.3, "zero_point_energy_kJ_per_mol": 234.8, "entropy_at_298_K_J_per_mol_K": 320, "strongest_harmonic_infrared_bands_[cm⁻¹,km/mol]": [[206, 39], [792, 126], [958, 31], [1076, 113], [3917, 118]], "atoms_Å": "P 0.000 0.000 0.000; C -0.459 -0.093 1.768; H -1.535 0.034 1.904; H 0.069 0.691 2.316; H -0.155 -1.057 2.177; C -0.798 1.596 -0.401; H -1.849 1.598 -0.104; H -0.273 2.399 0.121; H -0.727 1.784 -1.473; O -1.150 -1.030 -0.621; H -0.733 -1.674 -1.193"}}, {"species": "CH4", "name": "methane", "formula": "CH4", "smiles": "C", "spin": "singlet"}], "run_times": ["search over shapes, conformers and spins, with the learned potential OrbMol-v2, 4 runs (3 to 13 atoms): 13 to 27 s each on 4 vCPUs (AMD EPYC).", "PBE0-D3(BJ) relaxations and vibrations, in the DFT code, 4 runs (3 to 13 atoms): 7 to 66 s each on 4 vCPUs (AMD EPYC).", "single points in four functionals, with PBE0's charges and bond orders, in the DFT code, 5 runs (3 to 16 atoms): 13 to 105 s each on 4 vCPUs (AMD EPYC).", "CCSD(T) in a triple-zeta basis, and MP2 in a quadruple-zeta one, in the DFT code, 2 runs (13 to 16 atoms): 27 to 60 s each on 16 vCPUs (AMD EPYC).", "CCSD(T) in a triple-zeta basis, and MP2 in a quadruple-zeta one, in the DFT code, 2 runs (3 to 5 atoms): 3 to 5 s each on 4 vCPUs (AMD EPYC).", "CCSD(T) in a triple-zeta basis, and MP2 in a quadruple-zeta one, in the DFT code (11 atoms): 32 s on 8 vCPUs (AMD EPYC).", "search for the saddle point, with the learned potential OrbMol-v2 (16 atoms): 231 s on 4 vCPUs (AMD EPYC).", "PBE0-D3(BJ) saddle search and vibrations, in the DFT code (16 atoms): 92 s on 4 vCPUs (AMD EPYC)."]}